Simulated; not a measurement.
{"formula": "LaAgP2Se6", "space_group": "P-31c", "property": "spin–orbit splittings at the band edges", "method": {"name": "r²SCAN with spin–orbit coupling", "program": "dft", "known_error": "In our tests on 11 semiconductors with no atom heavier than tellurium, r²SCAN's split-off energies were typically 5% under the measured ones (in Carrier and Wei, arXiv:cond-mat/0403409), while its gaps are usually too narrow, and its spin splittings have had only one test against measurement (Sakano et al., arXiv:1205.3005)."}, "notes": ["The bands, and so the gap, were made self-consistent with spin–orbit coupling, with no atom moved.", "The crystal has an inversion, which with time reversal keeps every level twofold, so no band's spins are split.", "Coordinates of k are in the reciprocal axes of the conventional cell.", "The remaining notes are on the crystal's structure and ground state.", "r²SCAN+rVV10 puts Cu's and Ag's filled d levels too high, so such a compound's gap is typically 0.6 to 1.1 eV too narrow, and can close."], "values": {"r²SCAN_gap_without_the_coupling_eV": 1.72, "r²SCAN_gap_with_the_coupling_eV": 1.71, "valence_top_at": "near k = (0.19, 0.19, 0.17)", "conduction_bottom_at": "near k = (0.67, −0.33, 0.17)", "valence_spin_splitting_meV": 0, "valence_spin_splitting_coefficient_α_eV_Å": 0, "conduction_spin_splitting_meV": 0, "conduction_spin_splitting_coefficient_α_eV_Å": 0}, "structure": {"cell": {"a": 6.751, "c": 13.72}, "sites": [["Ag", "2c", "1/3", "2/3", 0.25], ["La", "2a", 0, 0, 0.25], ["P", "4f", "1/3", "2/3", 0.6668], ["Se", "12i", 0.0162, 0.3668, 0.618]], "relaxed_in": "r²SCAN+rVV10", "starting_structure": "a guess, made by putting other elements into another crystal's structure, and relaxing or resizing it with learned potentials"}, "ground_state": {"method": "r²SCAN+rVV10", "program": "dft", "energy_above_hull_meV_per_atom": 53, "magnetic_order": "none"}, "notes_on_the_results": {"notes": ["Without the coupling, neither edge is a threefold level that lies clear of the other bands, so no split-off energy is given."]}, "run_times": {"this_property": ["r²SCAN single point, 2 runs (20 atoms): 12 s (32 k-points) and 18 s (75 k-points) on 4 vCPUs (AMD EPYC).", "r²SCAN single point with band energies, 3 runs (20 atoms, 32 k-points): from 12 s (bands at 19 k-points) to 16 s (bands at 30 k-points) on 16 vCPUs (AMD EPYC), summing to 41 s.", "r²SCAN+SOC single point with band energies (20 atoms, 32 k-points, with a search for the band edges over many further k-points): 27 s on 16 vCPUs (AMD EPYC).", "Together these used 20 vCPU-minutes."]}}